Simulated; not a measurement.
{"formula": "Tl2PaF7", "space_group": "C2/c", "property": "band gap", "method": {"name": "HSE06, without phonons or spin–orbit coupling, but for the values that name the coupling", "program": "dft", "known_error": "In our three tests on gaps that end in an empty f level, HSE06 without spin–orbit coupling lay 0 to 1.1 eV above the measured optical gap."}, "notes": ["HSE06's band edges were sought on its k-mesh, at points where the ground state's bands lie at or near their edges, and where its own levels pointed to a narrower gap. So a place that symmetry doesn't fix is usually taken from those bands, and is only rough.", "The change that spin–orbit coupling makes to the gap is from HSE06 made self-consistent with it.", "In our tests on five halides of Tl or Pb, HSE06's gap with the coupling was 0.4 to 1.0 eV narrower than the measured one.", "Coordinates of k are in the reciprocal axes of the conventional cell.", "The remaining notes are on the crystal's structure and ground state.", "Few compounds of Pa have been made, so a missing competing phase is likelier than usual."], "values": {"band_gap_eV": 4.44, "gap_type": "indirect, but nearly direct", "valence_top_at": "near k = (0.17, 0, 0.35)", "conduction_bottom_at": "zone-boundary point k = (1, 0, 0)", "least_direct_gap_eV": 4.47, "least_direct_gap_at": "near k = (0.17, 0, 0.35)", "band_gap_with_spin_orbit_eV": 4.29, "gap_type_with_spin_orbit": "indirect", "least_direct_gap_with_spin_orbit_eV": 4.33}, "structure": {"cell": {"a": 14.181, "b": 6.98, "c": 8.171, "beta": 124.7}, "sites": [["Tl", "8f", 0.1706, 0.0077, 0.1021], ["Pa", "4e", 0, 0.4751, 0.25], ["F", "4e", 0, 0.1565, 0.25], ["F", "8f", 0.0718, 0.3717, 0.0777], ["F", "8f", 0.1098, 0.2856, 0.7915], ["F", "8f", 0.1711, 0.3819, 0.4861]], "relaxed_in": "r²SCAN", "starting_structure": "a calculated one from the Alexandria database"}, "ground_state": {"method": "r²SCAN", "program": "dft", "energy_above_hull_meV_per_atom": 0, "band_gap_eV": 3.37, "band_gap_with_spin_orbit_eV": 3.19, "magnetic_order": "none"}, "run_times": {"this_property": ["HSE06 single point with band energies, 2 runs (20 atoms, 16 k-points): 66 s (bands at 2 k-points) and 1.7 min (bands at 5 k-points) on 16 vCPUs (Intel Xeon).", "HSE06+SOC single point with band energies (20 atoms, 16 k-points, bands at 2 k-points): 3.6 min on 32 vCPUs (Intel Xeon).", "Together these used 2.7 vCPU-hours."]}}